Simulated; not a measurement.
{"formula": "KSeO2F", "space_group": "P2_1/m", "property": "elastic stiffness", "method": {"name": "r²SCAN, from the stresses under strains of about 1% with the atoms relaxed, at 0 K", "program": "dft", "known_error": "In our tests of r²SCAN on semiconductors and insulators without moments, the bulk modulus was typically 6% from the measured one (167 crystals), and the shear modulus 4%, mostly too high (57)."}, "notes": ["The constants are the independent ones, in Voigt's notation, with x along a and y in the plane of a and b.", "The first three moduli are a polycrystal's, as Hill's means of Reuss's and Voigt's bounds, and they give the sound speeds and the Debye temperature. The hydrostatic bulk modulus is a single crystal's, in the limit of zero pressure. The minimum conductivity is Cahill's estimate of what vibrations alone would carry in the same solid fully disordered, at high temperature, and isn't the crystal's.", "An elastically stable crystal can still have unstable vibrations.", "The remaining notes are on the crystal's structure and ground state.", "The gap in r²SCAN is typically 20 to 30% too narrow, by our tests."], "values": {"bulk_modulus_GPa": 20.7, "shear_modulus_GPa": 11.1, "young_modulus_GPa": 28.3, "poisson_ratio": 0.27, "elastically_stable": true, "elastic_constants_GPa": {"C11": 50.6, "C12": 17.2, "C13": 10.3, "C22": 39.2, "C23": 8.7, "C33": 33.3, "C44": 7.6, "C55": 7.9, "C66": 15.2, "C15": -1.2, "C25": -1.9, "C35": -3.3, "C46": -2.6}, "density_g_per_cm3": 3.06, "hydrostatic_bulk_modulus_GPa": 19.8, "bulk_modulus_bounds_GPa": [19.8, 21.7], "shear_modulus_bounds_GPa": [10.3, 11.9], "universal_anisotropy_index": 0.89, "bulk_over_shear_modulus": 1.87, "young_moduli_along_x_y_z_GPa": [41.7, 32.4, 29.4], "linear_compressibilities_along_x_y_z_per_TPa": [9.51, 16.7, 24.3], "longitudinal_sound_speed_km_per_s": 3.41, "transverse_sound_speed_km_per_s": 1.91, "mean_sound_speed_km_per_s": 2.12, "debye_temperature_K": 239, "minimum_lattice_thermal_conductivity_W_per_m_K": 0.58}, "structure": {"cell": {"a": 4.532, "b": 5.991, "c": 7.171, "beta": 109.75}, "sites": [["K", "2e", 0.1537, 0.25, 0.3237], ["Se", "2e", 0.4394, 0.25, 0.8477], ["O", "4f", 0.3622, 0.03, 0.7028], ["F", "2e", 0.0664, 0.25, 0.9117]], "relaxed_in": "r²SCAN", "starting_structure": "a calculated one from the Materials Project"}, "ground_state": {"method": "r²SCAN", "program": "dft", "energy_above_hull_meV_per_atom": 0, "magnetic_order": "none"}, "run_times": {"this_property": ["r²SCAN relaxation in a fixed cell for the elastic constants, 9 runs (10 atoms, 108 k-points): from 9 s (5 steps) to 18 s (6 steps) on 16 vCPUs (AMD EPYC), summing to 2.0 min."]}}